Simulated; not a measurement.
{"formula": "Rh2PdSn4", "space_group": "R-3m", "property": "orbital make-up of the electronic states", "method": {"name": "r²SCAN, with Löwdin's projections of the states", "program": "our DFT code", "known_error": "In our tests on 61 crystals, our DFT code and VASP agreed within 0.05 eV on a centre and 1 point on a share nine times in ten, but another choice of orbitals often changes a share by 10 to 60% of itself, and typically moves a centre by 0.1 eV, or by 0.3 for an early metal's d and 0.7 for a metal's p."}, "notes": ["Our DFT code projects the states on free atoms' orbitals, made orthogonal by Löwdin's method, and our own script averages over energy, so counts and shares are approximate.", "A shell's centre is the mean energy of the middle 80% of its filled states, over all its element's atoms, and its marks are the means around their 10% and 90% points. Its count includes its share of the bonds, so a formally empty shell has one too.", "Energies are from the Fermi level, and states are counted down to −12 eV, or −17 for Sn 5s and Sn 5p. A shell may have gaps between its marks, so its centre is a mean and needn't be a level. Weight in a distant band can pull a mark far out, and the centre too.", "Densities of states are of both spins, and are converged to about 5%, except beside narrow peaks and in dips. Those at the Fermi level are averaged over about 0.1 eV, so beside a steep edge they take in its tail.", "The rest of the states lies in shells that aren't named, such as most elements' outer s, or in no orbital, as between the atoms. Most metals' empty p shells aren't projected on, so their neighbours' counts and shares take in part of that weight.", "These states are calculated without spin–orbit coupling, which would split Sn 5p."], "values": {"filled_shells": {"Rh 4d": {"electrons_per_atom": 8.5, "centre_eV": -2.54, "lower_mark_eV": -4.6, "upper_mark_eV": -1.1}, "Pd 4d": {"electrons_per_atom": 9.3, "centre_eV": -3.31, "lower_mark_eV": -4.7, "upper_mark_eV": -1.8}, "Sn 5s": {"electrons_per_atom": 1.4, "centre_eV": -7.51, "lower_mark_eV": -9.8, "upper_mark_eV": -2.6}, "Sn 5p": {"electrons_per_atom": 2.4, "centre_eV": -3.36, "lower_mark_eV": -7.2, "upper_mark_eV": -0.7}}, "states_at_the_fermi_level_per_eV_per_atom": 0.38, "mean_states_per_eV_per_atom_in_ranges_from_the_fermi_level": {"−1.5 to 0 eV": 0.59, "−0.3 to 0 eV": 0.44, "0 to 0.3 eV": 0.37, "0 to 1.5 eV": 0.35}, "shares_at_the_fermi_level_percent": {"Sn 5p": 47, "Rh 4d": 32, "Sn 5s": 9, "Pd 4d": 7, "the rest": 5}, "states_at_the_fermi_level_per_eV_per_atom_of_its_element": {"Rh 4d": 0.43, "Pd 4d": 0.2, "Sn 5s": 0.058, "Sn 5p": 0.31}}, "structure": {"cell": {"a": 4.164, "c": 28.471}, "sites": [["Rh", "6c", 0, 0, 0.0976], ["Pd", "3a", 0, 0, 0], ["Sn", "6c", 0, 0, 0.1982], ["Sn", "6c", 0, 0, 0.3824]], "relaxed_in": "r²SCAN", "starting_structure": "a calculated one from the Alexandria database"}, "ground_state": {"method": "r²SCAN", "program": "our DFT code", "energy_above_hull_meV_per_atom": 44, "magnetic_order": "none"}, "notes_on_the_results": {"notes": ["Within 1.5 eV of the Fermi level the density of states, per eV and atom and averaged over about 0.1 eV, is highest (1.08) at −1.45 eV. Within 1.5 eV of the Fermi level it is lowest (0.32) at +1.35 eV."]}, "run_times": {"this_property": ["Our DFT code, r²SCAN single point with density of states (7 atoms, 10×10×10 k-mesh, 18×18×18 k-mesh for the density of states): 25 s on 16 vCPUs (AMD EPYC)."]}}